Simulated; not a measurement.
{"formula": "Pd8SbP2", "space_group": "C2/m", "property": "Mössbauer parameters", "of": {"nucleus": "121Sb"}, "method": {"name": "r²SCAN", "program": "dft", "known_error": "In our tests its isomer shifts missed 16 measured ones by 0.5 mm/s on average, and its quadrupole couplings missed 83 measured ones of various elements, three of them Sb's, by 10% in the median."}, "notes": ["The parameters are for atoms at rest. Velocities are for the γ ray of 37.13 keV. The coupling is eQVzz, for the ground level's tabulated quadrupole moment Q of −543 mb (Stone, IAEA, INDC(NDS)-0833, 2021).", "The isomer shift is against InSb, from the density at the nucleus by a straight line that is fitted to the measured shifts of 16 sites. In our tests that line put InSb itself at +0.47 mm/s, and not at zero. How well it ranks similar crystals hasn't been tested.", "Spin–orbit coupling is left out, which can move the gradients at and beside Sb. In our tests it moved some heavy elements' by next to nothing, and Bi's in Bi₂Se₃ by over half.", "Where the asymmetry is near 1, the signs and Vzz's axis say little."], "structure": {"cell": {"a": 14.658, "b": 4.014, "c": 6.238, "beta": 113.79}, "sites": [["Pd", "4i", 0.0948, 0, 0.481], ["Pd", "4i", 0.1818, 0, 0.9757], ["Pd", "4i", 0.3091, 0, 0.6834], ["Pd", "4i", 0.4602, 0, 0.2361], ["Sb", "2a", 0, 0, 0], ["P", "4i", 0.3194, 0, 0.3228]], "relaxed_in": "r²SCAN", "starting_structure": "a calculated one from the Alexandria database"}, "values": {"sites": {"Sb": {"isomer_shift_mm_per_s": 1.37, "quadrupole_coupling_mm_per_s": 4.42, "Vzz_1e21_V_per_m2": 10.1, "asymmetry": 0.97}}}, "ground_state": {"method": "r²SCAN", "program": "dft", "energy_above_hull_meV_per_atom": 26, "magnetic_order": "none"}, "notes_on_the_results": {"notes": ["At Sb the asymmetry is so near 1 that the quadrupole coupling and Vzz have no sign.", "By Löwdin's projections, Sb's valence shell holds 1.57 s and 3.37 p electrons, of which the p orbital along the axis of Vzz holds 1.09 electrons, and the two across it 1.14 each on average. These counts move charge from anions to cations, so they compare only between sites with like neighbours, and to about 0.03 electron. In our tests an imbalance of under 0.2 electron followed the gradient poorly. In a few test crystals an s electron was worth about −19 mm/s of shift, and a p electron +1.", "The remaining notes are on the crystal's structure and ground state.", "Another structure of this formula, one from Alexandria in space group C2/m too but with its atoms arranged differently, lies 20 meV per atom below the crystal."]}, "run_times": {"this_property": ["r²SCAN single point with electric field gradients, 2 runs (11 atoms): 23 s (1,250 k-points) and 23 s (512 k-points) on 16 vCPUs.", "r²SCAN single point (11 atoms, 512 k-points): 28 s on 16 vCPUs (Intel Xeon).", "Together these used 20 vCPU-minutes."]}}